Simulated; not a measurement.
{"formula": "Sr2ICl3", "space_group": "Amm2", "property": "spin–orbit splittings at the band edges", "method": {"name": "r²SCAN with spin–orbit coupling", "program": "dft", "known_error": "In our tests on 11 semiconductors with no atom heavier than tellurium, r²SCAN's split-off energies were typically 5% under the measured ones (in Carrier and Wei, arXiv:cond-mat/0403409), while its gaps are usually too narrow, and its spin splittings have had only one test against measurement (Sakano et al., arXiv:1205.3005)."}, "notes": ["The bands, and so the gap, were made self-consistent with spin–orbit coupling, with no atom moved.", "The remaining notes are on the crystal's structure and ground state.", "The gap of a halide in r²SCAN+rVV10 is typically 25 to 35% too narrow, by our tests.", "With spin–orbit coupling a gap in r²SCAN+rVV10 is usually too narrow, so it needn't be nearer the real one than the gap without."], "caution": "Some of these results are doubtful; see the notes after them.", "values": {"r²SCAN_gap_without_the_coupling_eV": 4.82, "r²SCAN_gap_with_the_coupling_eV": 4.58, "valence_top_at": "Γ", "conduction_bottom_at": "Γ", "valence_spin_splitting_meV": 0, "valence_spin_splitting_coefficient_α_eV_Å": "under 0.05", "conduction_spin_splitting_meV": 0, "conduction_spin_splitting_coefficient_α_eV_Å": "under 0.05"}, "structure": {"cell": {"a": 4.571, "b": 9.265, "c": 10.232}, "sites": [["Sr", "2a", 0, 0, 0], ["Sr", "2b", 0.5, 0, 0.4558], ["I", "2a", 0, 0, 0.6822], ["Cl", "2a", 0, 0, 0.2827], ["Cl", "4e", 0.5, 0.1927, 0.99]], "relaxed_in": "r²SCAN+rVV10", "starting_structure": "a calculated one from the Alexandria database"}, "ground_state": {"method": "r²SCAN+rVV10", "program": "dft", "energy_above_hull_meV_per_atom": 94, "magnetic_order": "none"}, "notes_on_the_results": {"notes": ["Without the coupling, the valence edge at Γ has three levels within 645 meV. With it, the second pair of levels there lies 336 meV lower than the first, and the third 1.12 eV lower. The closest fit to one threefold level has a split-off energy of 786 meV. That doesn't count as a value, since levels so far apart may be unrelated, and fit by chance.", "Without the coupling, the conduction edge isn't a threefold level that lies clear of the other bands, so it gets no split-off energy.", "Spins at the valence edge: the band's two branches lie within 1 meV of each other. Near Γ they have no splitting that is linear in k, or one with a coefficient under 0.05 eV Å. The fit gives about 0.009, which is too small to be resolved here.", "Spins at the conduction edge: the band's two branches lie within 1 meV of each other. Near Γ they have no splitting that is linear in k, or one with a coefficient under 0.05 eV Å. The fit gives about 0.018, which is too small to be resolved here."]}, "run_times": {"this_property": ["r²SCAN single point, 2 runs (6 atoms): 7 s (48 k-points) and 17 s (200 k-points) on 4 vCPUs (Intel Xeon).", "r²SCAN single point with band energies, 2 runs (6 atoms, 48 k-points): 11 s (bands at 4 k-points) and 17 s (bands at 68 k-points) on 4 vCPUs (Intel Xeon).", "r²SCAN+SOC single point with band energies (6 atoms, 48 k-points, with a search for the band edges over many further k-points): 23 s on 16 vCPUs (Intel Xeon).", "Together these used 9.6 vCPU-minutes."]}}